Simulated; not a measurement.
{"formula": "Mg3Nb2O8", "space_group": "C2/m", "property": "Seebeck coefficient against doping and temperature", "of": {"carriers": "electrons"}, "method": {"name": "Boltzmann equation at a constant relaxation time, on HSE06's bands with spin–orbit coupling, as our own script fitted them to its levels and r²SCAN's", "program": "The DFT code and BoltzTraP2 26.3.1", "known_error": "In our only tests with gaps over 1 eV in r²SCAN, on three oxides and TiCoSb, whose gaps reach 2.2 eV, it fell short of all 14 measured coefficients, typically by a third."}, "notes": ["BoltzTraP2 interpolated the bands from 310 k-points that symmetry leaves distinct, and misses further points near the edges by about 1 meV.", "Each mass is that of one parabolic band with as many electrons and the same conductivity or Seebeck coefficient.", "The values without an axis are for grains of all orientations side by side. In so low a symmetry the axes are the conductivity's principal ones, which are found anew at each doping and temperature.", "While one sign of carrier conducts, the coefficient depends on how the relaxation time changes with energy, and not on its length. The second set of values has scattering in proportion to the density of states, which in doped crystals missed measurements by more, nearly always falling short, and sometimes had the wrong sign.", "Doping only moves the Fermi level in the static crystal's bands, which is crude at 10²¹ per cm³. Phonon drag and polarons are left out, and whether the crystal can be so doped or so heated isn't calculated.", "The remaining notes are on the crystal's structure and ground state.", "In a wide-gap oxide of Ti, V, Nb, Ta, Mo or W, the gap in r²SCAN is typically 0 to 15% below the measured edge of absorption, by our tests."], "caution": "Some of these results are doubtful; see the notes after them.", "values": {"net_doping_per_cm3": [1e+18, 1e+19, 1e+20, 1e+21], "seebeck_coefficient_microvolt_per_K": {"300 K": [-666, -469, -280, -133], "600 K": [-785, -587, -390, -202], "900 K": [-835, -636, -438, -243]}, "seebeck_coefficient_with_scattering_by_density_of_states_microvolt_per_K": {"300 K": [-566, -368, -177, -24], "600 K": [-690, -492, -296, -115], "900 K": [-759, -560, -363, -173]}, "seebeck_coefficient_by_axis_microvolt_per_K": {"best conducting": {"300 K": [-660, -462, -273, -126], "600 K": [-772, -574, -377, -188], "900 K": [-818, -620, -422, -226]}, "second": {"300 K": [-688, -491, -301, -138], "600 K": [-793, -595, -397, -207], "900 K": [-847, -649, -451, -257]}, "third": {"300 K": [-662, -465, -277, -149], "600 K": [-809, -611, -414, -230], "900 K": [-856, -658, -460, -265]}}, "conductivity_over_relaxation_time_1e18_per_ohm_m_s": {"300 K": [0.0083, 0.082, 0.78, 5.7], "600 K": [0.0046, 0.046, 0.45, 3.9], "900 K": [0.0032, 0.032, 0.32, 2.9]}, "conductivity_over_relaxation_time_by_axis_1e18_per_ohm_m_s": {"best conducting": {"300 K": [0.015, 0.15, 1.4, 9.7], "600 K": [0.0075, 0.075, 0.73, 6.3], "900 K": [0.0049, 0.049, 0.48, 4.4]}, "second": {"300 K": [0.0055, 0.055, 0.53, 4.5], "600 K": [0.0034, 0.034, 0.33, 3.0], "900 K": [0.0025, 0.025, 0.24, 2.3]}, "third": {"300 K": [0.0047, 0.047, 0.44, 3.1], "600 K": [0.0029, 0.029, 0.28, 2.6], "900 K": [0.0022, 0.022, 0.22, 2.1]}}, "fermi_level_above_the_conduction_band_bottom_eV": {"300 K": [-0.13, -0.07, -0.01, 0.07], "600 K": [-0.35, -0.23, -0.11, 0.02], "900 K": [-0.59, -0.41, -0.23, -0.05]}, "conductivity_mass_in_electron_masses": {"300 K": [3.4, 3.4, 3.6, 4.9], "600 K": [6.2, 6.2, 6.3, 7.2], "900 K": [8.8, 8.8, 8.9, 9.6]}, "seebeck_mass_in_electron_masses": {"300 K": [3.8, 3.8, 4.0, 5.2], "600 K": [4.8, 4.8, 4.8, 4.9], "900 K": [4.7, 4.7, 4.7, 4.6]}, "highest_power_factor_over_relaxation_time_1e10_W_per_m_K2_s": {"300 K": 10, "600 K": 16, "900 K": 17}, "doping_at_that_power_factor_per_cm3": {"300 K": 9e+20, "600 K": 1e+21, "900 K": 1e+21}, "seebeck_coefficient_at_that_power_factor_microvolt_per_K": {"300 K": -139, "600 K": -202, "900 K": -243}, "gap_of_these_bands_eV": 5.93}, "structure": {"cell": {"a": 10.475, "b": 6.077, "c": 5.173, "beta": 111.57}, "sites": [["Mg", "2a", 0, 0, 0], ["Mg", "4h", 0, 0.2569, 0.5], ["Nb", "4i", 0.3113, 0, 0.8488], ["O", "4i", 0.1157, 0, 0.7447], ["O", "4i", 0.3834, 0, 0.2315], ["O", "8j", 0.1182, 0.2521, 0.2545]], "relaxed_in": "r²SCAN", "starting_structure": "a calculated one from the Alexandria database"}, "ground_state": {"method": "r²SCAN", "program": "dft", "energy_above_hull_meV_per_atom": 47, "magnetic_order": "none"}, "notes_on_the_results": {"notes": ["The bands are r²SCAN's, corrected by a fit to HSE06's own levels at 43 k-points. Near the edges the fit misses a point that is left out of it by about 1 meV, on average.", "The bands have a gap of 5.93 eV, against a gap of 4.82 eV in r²SCAN with spin–orbit coupling.", "Within 0.3 eV of their bottom, the conduction bands have minima at the zone-boundary point k = (0, 0, 0.5) (one valley), at a point near k = (1, 0.31, −0.5) (2 valleys, 0.07 eV higher), at a point near k = (0.67, 0, −0.55) (2 valleys, 0.21 eV higher) and at a point near k = (0, 0.44, 0.5) (2 valleys, 0.23 eV higher). Here k is in the reciprocal axes of the conventional cell. Valleys with a barrier of under 15 meV between them count as one.", "The highest power factor is sought among the dopings of 10¹⁷ to 10²¹ per cm³ that give the coefficient the carriers' own sign, and leave the Fermi level within 0.5 eV of the gap. At 600 and 900 K it is still rising at one of those limits."]}, "run_times": {"this_property": ["r²SCAN+SOC single point with band energies, 5 runs (13 atoms, 64 k-points): from 8 s (bands at 12 k-points) to 55 s (bands at 131 k-points) on 16 vCPUs (Intel Xeon), summing to 1.9 min.", "Gaussian-process model of a hybrid's correction to the bands, 3 runs: 2 to 3 s each on 4 vCPUs (AMD EPYC), summing to 7 s.", "HSE06+SOC single point with band energies, 2 runs (13 atoms, 30 k-points, light settings): 92 s (bands at 13 k-points) and 2.5 min (bands at 18 k-points) on 16 vCPUs (Intel Xeon).", "BoltzTraP2, band interpolation and Boltzmann transport (13 atoms, 14 bands, 310 irreducible k-points): 7 s on 4 vCPUs (AMD EPYC).", "BoltzTraP2, band interpolation and search for valleys (13 atoms, 14 bands, 310 irreducible k-points): 3 s on 4 vCPUs (AMD EPYC).", "Together these used 96 vCPU-minutes."]}}